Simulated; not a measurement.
{"formula": "Sc2ZnB2", "space_group": "Cmmm", "property": "Bader charges", "method": {"name": "r²SCAN, with Bader's analysis of the density", "program": "our DFT code", "known_error": "In our tests on over 100 crystals, our DFT code's and VASP's mean charges of an element differed by 0.01 e in the median, and by about 0.3 e at most, in perchlorates, where our DFT code's match a calculation with all the electrons."}, "notes": ["A Bader charge is not an oxidation state: in a salt it's usually smaller, and in an alloy it also counts how the atoms share the space.", "Our own script averages the atoms' charges, and gives any maximum of the density on a bond between two like atoms of a non-metal or metalloid to those atoms.", "Electrons between the atoms, as in an electride, count as an atom's unless the density has a maximum there."], "values": {"mean_charges_e": {"Sc": 1.55, "Zn": -0.96, "B": -1.07}, "mean_basin_volumes_Å3": {"Sc": 10.6, "Zn": 21.4, "B": 12.3}}, "structure": {"cell": {"a": 3.147, "b": 12.035, "c": 3.542}, "sites": [["Sc", "4i", 0, 0.1377, 0], ["Zn", "2c", 0.5, 0, 0.5], ["B", "4j", 0, 0.2812, 0.5]], "relaxed_in": "r²SCAN", "starting_structure": "a calculated one from the Open Quantum Materials Database"}, "ground_state": {"method": "r²SCAN", "program": "our DFT code", "energy_above_hull_meV_per_atom": 90, "magnetic_order": "none"}, "run_times": {"this_property": ["Our DFT code, r²SCAN single point with Bader charges (5 atoms, 1,280 k-points): 18 s on 4 vCPUs (Intel Xeon)."]}}